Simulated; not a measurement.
{"formula": "C21H13ClO", "space_group": "P-1", "property": "electric field gradients and quadrupole couplings", "method": {"name": "r²SCAN+rVV10", "program": "dft", "known_error": "In our tests on 74 crystals, 83 quadrupole couplings of various elements lay typically 10% from the measured ones, and within 25% four times in five, though small ones can be far off."}, "notes": ["The gradients are for atoms at rest. Vzz is the tensor's principal value of largest size. A coupling is the size of eQVzz/h, for the isotope's tabulated quadrupole moment Q (Stone, IAEA, INDC(NDS)-0833, 2021). A site's number counts its element's sites in the structure's order.", "Our tests had no ²H. Where water or a CH₃, NH₃ or NH₄ group turns, a measured coupling is an average, and can be far smaller.", "The remaining notes are on the crystal's structure and ground state.", "In a crystal of molecules, the gap in r²SCAN+rVV10 was typically 35 to 45% narrower than by G₀W₀ in our tests."], "caution": "Some of these results are doubtful; see the notes after them.", "structure": {"cell": {"a": 7.567, "b": 8.135, "c": 12.612, "alpha": 81.06, "beta": 81.79, "gamma": 69.58}, "sites": [["C", "2i", 0.0514, 0.2266, 0.4604], ["C", "2i", 0.096, 0.7031, 0.3216], ["C", "2i", 0.0913, 0.1646, 0.6573], ["C", "2i", 0.1143, 0.1903, 0.3539], ["C", "2i", 0.1172, 0.6182, 0.5205], ["C", "2i", 0.1453, 0.1144, 0.5468], ["C", "2i", 0.1885, 0.6864, 0.2172], ["C", "2i", 0.1952, 0.5972, 0.4078], ["C", "2i", 0.1957, 0.3207, 0.8484], ["C", "2i", 0.2082, 0.3686, 0.9472], ["C", "2i", 0.2168, 0.1457, 0.8372], ["C", "2i", 0.2174, 0.0911, 0.7321], ["C", "2i", 0.2433, 0.2435, 0.0374], ["C", "2i", 0.2526, 0.0232, 0.9293], ["C", "2i", 0.2662, 0.0418, 0.332], ["C", "2i", 0.2662, 0.0693, 0.0284], ["C", "2i", 0.2953, 0.9614, 0.5224], ["C", "2i", 0.3692, 0.5672, 0.1993], ["C", "2i", 0.355, 0.9251, 0.4171], ["C", "2i", 0.377, 0.4762, 0.3888], ["C", "2i", 0.4647, 0.4604, 0.2854], ["H", "2i", 0.0392, 0.2818, 0.29], ["H", "2i", 0.1202, 0.7703, 0.1491], ["H", "2i", 0.1723, 0.4162, 0.7771], ["H", "2i", 0.1895, 0.5047, 0.9544], ["H", "2i", 0.2545, 0.2816, 0.1142], ["H", "2i", 0.2951, -0.0319, 0.0965], ["H", "2i", 0.3159, 0.0133, 0.2498], ["H", "2i", 0.344, -0.017, 0.7105], ["H", "2i", 0.3673, 0.8686, 0.5865], ["H", "2i", 0.4376, 0.5607, 0.1177], ["H", "2i", 0.4481, 0.4002, 0.4581], ["H", "2i", 0.392, 0.6296, 0.7284], ["H", "2i", 0.4722, 0.806, 0.4005], ["O", "2i", 0.196, 0.5153, 0.5955], ["Cl", "2i", 0.2764, 0.805, 0.9203]], "relaxed_in": "r²SCAN+rVV10", "starting_structure": "a measured one from the Crystallography Open Database"}, "values": {"sites": {"C1": {"Vzz_1e21_V_per_m2": 2.29, "asymmetry": 0.22}, "C2": {"Vzz_1e21_V_per_m2": 2.82, "asymmetry": 0.34}, "C3": {"Vzz_1e21_V_per_m2": 2.45, "asymmetry": 0.41}, "C4": {"Vzz_1e21_V_per_m2": 3.29, "asymmetry": 0.12}, "C5": {"Vzz_1e21_V_per_m2": 4.49, "asymmetry": 0.22}, "C6": {"Vzz_1e21_V_per_m2": 2.89, "asymmetry": 0.34}, "C7": {"Vzz_1e21_V_per_m2": 2.88, "asymmetry": 0.17}, "C8": {"Vzz_1e21_V_per_m2": 2.39, "asymmetry": 0.25}, "C9": {"Vzz_1e21_V_per_m2": 3.03, "asymmetry": 0.31}, "C10": {"Vzz_1e21_V_per_m2": 2.86, "asymmetry": 0.12}, "C11": {"Vzz_1e21_V_per_m2": 2.16, "asymmetry": 0.35}, "C12": {"Vzz_1e21_V_per_m2": 2.59, "asymmetry": 0.42}, "C13": {"Vzz_1e21_V_per_m2": 2.92, "asymmetry": 0.12}, "C14": {"Vzz_1e21_V_per_m2": -3.46, "asymmetry": 0.92}, "C15": {"Vzz_1e21_V_per_m2": 2.84, "asymmetry": 0.21}, "C16": {"Vzz_1e21_V_per_m2": 2.47, "asymmetry": 0.29}, "C17": {"Vzz_1e21_V_per_m2": 2.7, "asymmetry": 0.18}, "C18": {"Vzz_1e21_V_per_m2": 3.29, "asymmetry": 0.11}, "C19": {"Vzz_1e21_V_per_m2": 3.37, "asymmetry": 0.06}, "C20": {"Vzz_1e21_V_per_m2": 3.38, "asymmetry": 0.11}, "C21": {"Vzz_1e21_V_per_m2": 3.08, "asymmetry": 0.13}, "H1": {"Vzz_1e21_V_per_m2": 2.88, "asymmetry": 0.04, "isotope": "2H", "quadrupole_coupling_size_MHz": 0.199, "highest_NQR_line_MHz": 0.151}, "H2": {"Vzz_1e21_V_per_m2": 2.89, "asymmetry": 0.06, "isotope": "2H", "quadrupole_coupling_size_MHz": 0.2, "highest_NQR_line_MHz": 0.153}, "H3": {"Vzz_1e21_V_per_m2": 2.72, "asymmetry": 0.07, "isotope": "2H", "quadrupole_coupling_size_MHz": 0.188, "highest_NQR_line_MHz": 0.144}, "H4": {"Vzz_1e21_V_per_m2": 2.9, "asymmetry": 0.06, "isotope": "2H", "quadrupole_coupling_size_MHz": 0.201, "highest_NQR_line_MHz": 0.153}, "H5": {"Vzz_1e21_V_per_m2": 2.86, "asymmetry": 0.06, "isotope": "2H", "quadrupole_coupling_size_MHz": 0.198, "highest_NQR_line_MHz": 0.151}, "H6": {"Vzz_1e21_V_per_m2": 2.89, "asymmetry": 0.08, "isotope": "2H", "quadrupole_coupling_size_MHz": 0.2, "highest_NQR_line_MHz": 0.154}, "H7": {"Vzz_1e21_V_per_m2": 2.95, "asymmetry": 0.06, "isotope": "2H", "quadrupole_coupling_size_MHz": 0.204, "highest_NQR_line_MHz": 0.156}, "H8": {"Vzz_1e21_V_per_m2": 2.83, "asymmetry": 0.09, "isotope": "2H", "quadrupole_coupling_size_MHz": 0.195, "highest_NQR_line_MHz": 0.151}, "H9": {"Vzz_1e21_V_per_m2": 2.91, "asymmetry": 0.08, "isotope": "2H", "quadrupole_coupling_size_MHz": 0.201, "highest_NQR_line_MHz": 0.155}, "H10": {"Vzz_1e21_V_per_m2": 2.88, "asymmetry": 0.06, "isotope": "2H", "quadrupole_coupling_size_MHz": 0.199, "highest_NQR_line_MHz": 0.152}, "H11": {"Vzz_1e21_V_per_m2": 2.9, "asymmetry": 0.04, "isotope": "2H", "quadrupole_coupling_size_MHz": 0.2, "highest_NQR_line_MHz": 0.152}, "H12": {"Vzz_1e21_V_per_m2": 2.89, "asymmetry": 0.07, "isotope": "2H", "quadrupole_coupling_size_MHz": 0.2, "highest_NQR_line_MHz": 0.153}, "H13": {"Vzz_1e21_V_per_m2": 2.78, "asymmetry": 0.06, "isotope": "2H", "quadrupole_coupling_size_MHz": 0.192, "highest_NQR_line_MHz": 0.147}, "O": {"Vzz_1e21_V_per_m2": -17.2, "asymmetry": 0.14, "isotope": "17O", "quadrupole_coupling_size_MHz": 10.6, "highest_NQR_line_MHz": 3.18}, "Cl": {"Vzz_1e21_V_per_m2": 34.1, "asymmetry": 0.12, "Vzz_axis": "towards a neighbouring C", "isotope": "35Cl", "quadrupole_coupling_size_MHz": 67.4, "highest_NQR_line_MHz": 33.8}}}, "ground_state": {"method": "r²SCAN+rVV10", "program": "dft", "energy_above_hull_meV_per_atom": 206, "magnetic_order": "none"}, "notes_on_the_results": {"notes": ["By Löwdin's projections, Cl's p orbital along the axis of Vzz holds 1.29 electrons, and the two across it 1.93 each on average. These counts move charge from anions to cations, so they compare only between sites with like neighbours, and to about 0.03 electron. In our tests such counts followed large changes of a gradient, but not always those of about 10%.", "Where the asymmetry is near 1, Vzz's sign and axis say little.", "The remaining notes are on the crystal's structure and ground state.", "Its volume ends 7% smaller than in the measured structure from which it began. The calculation leaves out thermal and zero-point expansion."]}, "run_times": {"this_property": ["r²SCAN+rVV10 single point with electric field gradients (72 atoms, 60 k-points): 19 s on 16 vCPUs (AMD EPYC).", "r²SCAN+rVV10 single point (72 atoms, 60 k-points): 62 s on 16 vCPUs (Intel Xeon).", "Together these used 22 vCPU-minutes."]}}